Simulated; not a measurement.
{"title": "Hf dissolved in Nb", "series": ["Guests in Nb, on the host's site", "Hf in elemental metals, on the host's site"], "method": "Plane-wave PAW DFT in our DFT code, in a neutral periodic cell of the ideal crystal, of fixed size, at 0 K, with no zero-point energy or spin–orbit coupling. The learned potential PET-OMat-S 1.0 proposed starting structures, and gives none of the values. r²SCAN relaxed them with quicker settings: a 2×2×2 k-mesh, a smearing of 0.2 eV, coarser grids, larger cores for a host's late metals, and plane waves that fade out around 390 eV. r²SCAN's energies are single points at those structures, on a 5×5×5 mesh (interpolated from a coarser one) with that cutoff at 390 eV and a search for lower electronic and magnetic states, and are extrapolated from a smearing of 0.1 eV to none. PBEsol, RPBE and optB86b-vdW gave single points on the coarse mesh, with spin only where r²SCAN has moments and with those structures stretched to each one's own lattice, and take r²SCAN's correction for the mesh.", "definitions": "A solution energy is that of putting one guest atom in the crystal, and is positive where that costs energy. The guest comes from hexagonal close-packed Hf. A removed host atom joins the host. A relaxation volume is by how much the defect would swell a free crystal, from the cell's pressure. The strain energy is roughly what that swelling would take off the solution energy, and hasn't been taken off. A route's highest saddle includes the making of any vacancy, and so is its activation energy in equilibrium, along its easiest direction. Routes and sites that aren't listed aren't compared, and may be lower.", "known_errors": "These solution energies haven't been checked against measurements. In metals, solutes' activation energies by vacancies were on average 6% off the measured ones, and their differences 74%. That misses our mark for the differences. In tests, a final mesh 1.6 times as dense moved 9 solution energies by 0.03 eV on average (0.9% of their size, and 0.06 eV at most). Cells of twice the size moved 15 solution energies by 0.05 eV on average (1.4% of their size, and 0.19 eV at most). VASP in our DFT code's place moved 9 solution energies by 0.01 eV on average (0.3% of their size, and 0.03 eV at most).", "host": {"name": "Nb", "structure": "body-centred cubic", "space_group": "Im-3m (229)", "r²SCAN lattice constants, Å": [3.304, 3.304, 3.304], "r²SCAN bulk modulus, GPa": 175, "supercell": "108 sites, at least 14.02 Å from their images"}, "sites": {"on the Nb site": {"solution energy, eV": {"r²SCAN": 0.25, "PBEsol": 0.23, "RPBE": 0.26, "optB86b-vdW": 0.23}, "agreement": "r²SCAN, PBEsol, RPBE and optB86b-vdW put it from 0.23 to 0.26 eV, a spread of 12% of r²SCAN's value.", "in r²SCAN": {"guest's nearest atoms' distances, Å": {"Nb": [2.92, 2.93, 2.93, 2.93, 2.93, 2.93, 2.93, 2.93, 3.28, 3.28, 3.28, 3.28, 3.29, 3.29]}, "guest's Bader charge, e": 0.74, "guest's Bader volume, Å³": 16.4, "guest's moment, μB": 0.0, "relaxation volume, Å³": 3.7, "those distances in the perfect crystal, Å": {"Nb": [2.86, 2.86, 2.86, 2.86, 2.86, 2.86, 2.86, 2.86, 3.3, 3.3, 3.3, 3.3, 3.3, 3.3]}, "guest's distance from the site, Å": 0.0, "largest move of a host atom, Å": 0.07, "strain energy of the fixed cell, eV": 0.0, "atoms around the guest (x y z from it, Å)": "Nb -1.69 1.69 -1.69; Nb 1.69 -1.69 1.69; Nb 1.69 1.69 1.69; Nb -1.70 -1.69 1.69; Nb 1.69 1.69 -1.69; Nb -1.69 1.69 1.69; Nb -1.69 -1.69 -1.69; Nb 1.69 -1.69 -1.69; Nb 0.00 -3.28 0.00; Nb -3.28 0.00 0.00; Nb 3.28 0.00 0.00; Nb 0.00 3.28 0.00; Nb 0.00 0.00 3.29; Nb 0.00 0.00 -3.29"}}}, "compared": {"each route's highest saddle over the guest on its lowest site, eV": {"by vacancies": {"r²SCAN": 3.08, "PBEsol": 3.15, "RPBE": 2.88, "optB86b-vdW": 3.09}}}, "run_times": ["r²SCAN relaxation of the perfect supercell, in our DFT code (108 atoms): 98 s on 16 vCPUs (AMD EPYC).", "r²SCAN single points at the full cutoff, on the fine mesh with a search for lower electronic states, and on the coarse mesh, in our DFT code (108 atoms): 810 s on 16 vCPUs (AMD EPYC).", "single points in PBEsol, RPBE, optB86b-vdW, in our DFT code (108 atoms): 197 s on 8 vCPUs (AMD EPYC).", "relaxations of a reference crystal or molecule in each functional, in our DFT code, 4 runs (1 to 2 atoms): 5 to 14 s each on 8 vCPUs (AMD EPYC).", "a search for single sites' forms with the learned potential PET-OMat-S 1.0, which only proposes structures (108 atoms): 66 s on 4 vCPUs (AMD EPYC).", "r²SCAN relaxations of one site, in our DFT code (108 atoms): 167 s on 8 vCPUs (Intel Xeon 6975P-C).", "r²SCAN single points at the full cutoff, on the fine mesh with a search for lower electronic states, and on the coarse mesh, in our DFT code (108 atoms): 35 s on one H100.", "single points in PBEsol, RPBE, optB86b-vdW, in our DFT code (108 atoms): 20 s on one H100."]}